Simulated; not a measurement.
{"formula": "Mg5SeS4", "space_group": "I4/mmm", "property": "electric field gradients and quadrupole couplings", "method": {"name": "r²SCAN", "program": "dft", "known_error": "In our tests on 74 crystals, 83 quadrupole couplings of various elements lay typically 10% from the measured ones, and within 25% four times in five, though small ones can be far off."}, "notes": ["The gradients are for atoms at rest. Vzz is the tensor's principal value of largest size. A coupling is the size of eQVzz/h, for the isotope's tabulated quadrupole moment Q (Stone, IAEA, INDC(NDS)-0833, 2021). A site's number counts its element's sites in the structure's order.", "The remaining notes are on the crystal's structure and ground state.", "The gap in r²SCAN is typically 20 to 30% too narrow, by our tests."], "values": {"sites": {"Mg1": {"Vzz_1e21_V_per_m2": 0.69, "asymmetry": 0.0, "Vzz_axis": "along c (towards a neighbouring S)", "isotope": "25Mg", "quadrupole_coupling_size_MHz": 3.31, "highest_NQR_line_MHz": 0.992}, "Mg2": {"Vzz_1e21_V_per_m2": -0.33, "asymmetry": 0.0, "Vzz_axis": "along c (towards a neighbouring S)", "isotope": "25Mg", "quadrupole_coupling_size_MHz": 1.58, "highest_NQR_line_MHz": 0.474}, "Mg3": {"Vzz_1e21_V_per_m2": -0.129, "asymmetry": 0.0, "Vzz_axis": "along c (along its bonds to S and Se)", "isotope": "25Mg", "quadrupole_coupling_size_MHz": 0.619, "highest_NQR_line_MHz": 0.186}, "Se": {"Vzz_1e21_V_per_m2": 1.06, "asymmetry": 0.0}, "S1": {"Vzz_1e21_V_per_m2": -0.094, "asymmetry": 0.0, "isotope": "33S", "quadrupole_coupling_size_MHz": 0.158, "highest_NQR_line_MHz": 0.079}, "S2": {"Vzz_1e21_V_per_m2": -0.144, "asymmetry": 0.0, "isotope": "33S", "quadrupole_coupling_size_MHz": 0.241, "highest_NQR_line_MHz": 0.12}}}, "structure": {"cell": {"a": 3.722, "c": 26.273}, "sites": [["Mg", "2a", 0, 0, 0], ["Mg", "4e", 0, 0, 0.2003], ["Mg", "4e", 0, 0, 0.3964], ["Se", "2b", 0, 0, 0.5], ["S", "4e", 0, 0, 0.1018], ["S", "4e", 0, 0, 0.2989]], "relaxed_in": "r²SCAN", "starting_structure": "a calculated one from the Alexandria database"}, "ground_state": {"method": "r²SCAN", "program": "dft", "energy_above_hull_meV_per_atom": 13, "magnetic_order": "none"}, "run_times": {"this_property": ["r²SCAN single point with electric field gradients (10 atoms, 200 k-points): 5 s on 4 vCPUs (AMD EPYC)."]}}